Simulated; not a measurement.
{"formula": "SrCuN", "space_group": "Pnma", "property": "effective masses", "method": {"name": "r²SCAN without spin–orbit coupling or phonons, as the bare bands' conductivity masses, averaged over each edge's carriers at 300 K", "program": "The DFT code and BoltzTraP2 26.3.1"}, "notes": ["A carrier's mass is the harmonic mean over directions.", "The distance to the next band is the least at one k-point, among the states within 0.1 eV of the edge."], "caution": "Some of these results are doubtful; see the notes after them.", "values": {"electron_mass_mₑ": 0.3, "electron_masses_by_direction_mₑ": {"along b": 0.2, "along a": 0.35, "along c": 0.44}, "electron_density_of_states_mass_mₑ": 0.3, "effective_density_of_conduction_states_at_300_K_per_cm3": 4e+18, "conduction_bottom_at": "Γ", "distance_to_the_next_conduction_band_eV": 0.39, "hole_mass_mₑ": 2.6, "hole_masses_by_direction_mₑ": {"along b": 1.8, "along a": 2.5, "along c": 5.9}, "hole_density_of_states_mass_mₑ": 2.6, "effective_density_of_valence_states_at_300_K_per_cm3": 1.1e+20, "valence_top_at": "Γ", "distance_to_the_next_valence_band_eV": 0.04}, "structure": {"cell": {"a": 9.035, "b": 13.188, "c": 5.362}, "sites": [["Sr", "4c", 0.0199, 0.25, 0.0032], ["Sr", "8d", 0.1613, 0.5863, 0.5169], ["Cu", "4a", 0, 0, 0], ["Cu", "8d", 0.176, 0.1572, 0.5166], ["N", "4c", 0.2557, 0.25, 0.2878], ["N", "8d", 0.0868, 0.0803, 0.7611]], "relaxed_in": "r²SCAN", "starting_structure": "a measured one from the Crystallography Open Database"}, "ground_state": {"method": "r²SCAN", "program": "dft", "energy_above_hull_meV_per_atom": 0, "magnetic_order": "none"}, "notes_on_the_results": {"notes": ["The gap of these bands, 0.36 eV, is well under HSE06's with spin–orbit coupling, 1.14, so a light band's mass is probably too light.", "The remaining notes are on the crystal's structure and ground state.", "In r²SCAN, a gap as narrow as this crystal's is often half the real one, or less."], "on_the_method": {"known_error": "These bands' gap is far from HSE06's, which our tests don't cover, and a light band's mass can then be off by a factor of two or more."}}, "run_times": {"this_property": ["r²SCAN single point with band energies, 6 runs (36 atoms, 36 k-points): from 35 s (bands at 26 k-points) to 88 s (bands at 320 k-points) on 16 vCPUs (AMD EPYC), summing to 6.3 min.", "BoltzTraP2, band interpolation and Boltzmann transport (36 atoms, 10 bands, 421 irreducible k-points): 12 s on 4 vCPUs (AMD EPYC).", "Together these used 1.7 vCPU-hours."]}}